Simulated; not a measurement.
{"formula": "YMg3Ni", "space_group": "P2_1/m", "property": "orbital make-up of the electronic states", "method": {"name": "r²SCAN, with Löwdin's projections of the states", "program": "our DFT code", "known_error": "In our tests on 61 crystals, our DFT code and VASP agreed within 0.05 eV on a centre and 1 point on a share nine times in ten, but another choice of orbitals often changes a share by 10 to 60% of itself, and typically moves a centre by 0.1 eV, or by 0.3 for an early metal's d and 0.7 for a metal's p."}, "notes": ["Our DFT code projects the states on free atoms' orbitals, made orthogonal by Löwdin's method, and our own script averages over energy, so counts and shares are approximate.", "A shell's centre is the mean energy of the middle 80% of its filled states, over all its element's atoms, and its marks are the means around their 10% and 90% points. Its count includes its share of the bonds, so a formally empty shell has one too.", "Energies are from the Fermi level, and states are counted down to −12 eV, or −17 for Y 4d. A shell may have gaps between its marks, so its centre is a mean and needn't be a level. Weight in a distant band can pull a mark far out, and the centre too.", "Densities of states are of both spins, and are converged to about 5%, except beside narrow peaks and in dips. Those at the Fermi level are averaged over about 0.1 eV, so beside a steep edge they take in its tail.", "The d shell of Y is wide enough to take in part of the neighbours' states, so its weight in the filled states and at the Fermi level can be too high."], "caution": "Some of these results are doubtful; see the notes after them.", "values": {"filled_shells": {"Y 4d": {"electrons_per_atom": 2.6, "centre_eV": -1.82, "lower_mark_eV": -3.7, "upper_mark_eV": -0.3}, "Ni 3d": {"electrons_per_atom": 9.0, "centre_eV": -1.78, "lower_mark_eV": -2.4, "upper_mark_eV": -1.1}}, "states_at_the_fermi_level_per_eV_per_atom": 0.42, "mean_states_per_eV_per_atom_in_ranges_from_the_fermi_level": {"−1.5 to 0 eV": 0.67, "−0.3 to 0 eV": 0.46, "0 to 0.3 eV": 0.46, "0 to 1.5 eV": 0.57}, "shares_at_the_fermi_level_percent": {"Y 4d": 33, "Ni 3d": 13, "the rest": 53}, "states_at_the_fermi_level_per_eV_per_atom_of_its_element": {"Y 4d": 0.7, "Ni 3d": 0.28}}, "structure": {"cell": {"a": 5.256, "b": 5.79, "c": 7.227, "beta": 105.26}, "sites": [["Y", "2e", 0.1131, 0.25, 0.4047], ["Mg", "2e", 0.0084, 0.25, 0.896], ["Mg", "4f", 0.4795, 0.5021, 0.7898], ["Ni", "2e", 0.6659, 0.25, 0.5338]], "relaxed_in": "r²SCAN", "starting_structure": "a calculated one from the Alexandria database"}, "ground_state": {"method": "r²SCAN", "program": "our DFT code", "energy_above_hull_meV_per_atom": 22, "magnetic_order": "none"}, "notes_on_the_results": {"notes": ["Within 1.5 eV of the Fermi level the density of states, per eV and atom and averaged over about 0.1 eV, is highest (1.55) at the lower end of that range. Within 1.5 eV of the Fermi level it is lowest (0.42) at the Fermi level.", "The rest of the states lies in shells that aren't named, such as most elements' outer s, or in no orbital, as between the atoms. At the Fermi level it is so large that the named shells are a poor description. Most metals' empty p shells aren't projected on, so their neighbours' counts and shares take in part of that weight."]}, "run_times": {"this_property": ["Our DFT code, r²SCAN single point with density of states (10 atoms, 210 k-points, 1,560-point k-mesh for the density of states): 32 s on 16 vCPUs (AMD EPYC)."]}}